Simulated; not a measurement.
{"formula": "Bi2GeO5", "space_group": "Cm", "property": "effective masses", "method": {"name": "r²SCAN without spin–orbit coupling or phonons, as the bare bands' conductivity masses, averaged over each edge's carriers at 300 K", "program": "The DFT code and BoltzTraP2 26.3.1", "known_error": "Without spin–orbit coupling, masses in compounds of Tl, Pb, Bi, Po or At can be far off, and in our tests on two lead chalcogenides were about four times the measured ones or more."}, "notes": ["A carrier's mass is the harmonic mean over directions.", "The distance to the next band is the least at one k-point, among the states within 0.1 eV of the edge.", "Spin–orbit coupling on its heavy atoms can change the masses markedly.", "Coordinates of k are in the reciprocal axes of the conventional cell.", "The remaining notes are on the crystal's structure and ground state.", "With spin–orbit coupling a gap in r²SCAN is usually too narrow, so it needn't be nearer the real one than the gap without."], "values": {"electron_mass_mₑ": 0.54, "electron_masses_by_direction_mₑ": {"at 7° from a": 0.42, "at 7° from the normal to the ab plane": 0.43, "along b": 1.1}, "electron_density_of_states_mass_mₑ": 0.58, "effective_density_of_conduction_states_at_300_K_per_cm3": 1.1e+19, "conduction_bottom_at": "zone-boundary point k = (0, 0, 0.5)", "distance_to_the_next_conduction_band_eV": 1.64, "hole_mass_mₑ": 2.7, "hole_masses_by_direction_mₑ": {"along b": 1.9, "at 7° from a": 2.4, "at 7° from the normal to the ab plane": 7.0}, "hole_density_of_states_mass_mₑ": 3.3, "effective_density_of_valence_states_at_300_K_per_cm3": 1.5e+20, "valence_top_at": "zone-boundary point k = (0, 1, 0)", "distance_to_the_next_valence_band_eV": 0.3}, "structure": {"cell": {"a": 7.539, "b": 8.147, "c": 5.646, "beta": 131.39}, "sites": [["Bi", "4b", 0, 0.229, 0], ["Ge", "2a", 0.0919, 0, 0.614], ["O", "2a", 0.4076, 0, 0.8607], ["O", "2a", 0.9104, 0, 0.7181], ["O", "2a", 0.9328, 0, 0.2095], ["O", "4b", 0.1249, 0.233, 0.7007]], "relaxed_in": "r²SCAN", "starting_structure": "a calculated one from the Alexandria database"}, "ground_state": {"method": "r²SCAN", "program": "dft", "energy_above_hull_meV_per_atom": 117, "magnetic_order": "none"}, "notes_on_the_results": {"notes": ["The remaining notes are on the crystal's structure and ground state.", "Another structure of this formula, one from the Materials Project in space group Cmc2_1, lies 109 meV per atom below the crystal.", "Without spin–orbit coupling, a wide gap in r²SCAN of an oxide of Bi is typically within about 10% of the measured edge of absorption."]}, "run_times": {"this_property": ["r²SCAN single point with band energies, 2 runs (8 atoms, 4×4×4 k-mesh): 19 s (bands at 174 k-points) and 20 s (bands at 128 k-points) on 4 vCPUs (AMD EPYC).", "r²SCAN single point with band energies, 3 runs (8 atoms, 4×4×4 k-mesh): from 9 s (bands at 283 k-points) to 11 s (bands at 320 k-points) on 16 vCPUs (AMD EPYC), summing to 30 s.", "BoltzTraP2, band interpolation and Boltzmann transport (8 atoms, 3 bands, 545 irreducible k-points): 9 s on 4 vCPUs (Intel Xeon).", "Together these used 11 vCPU-minutes."]}}